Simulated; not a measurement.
{"formula": "KAlSnS4", "space_group": "I-4", "property": "orbital make-up of the electronic states", "method": {"name": "r²SCAN+rVV10, with Löwdin's projections of the states", "program": "our DFT code", "known_error": "In our tests on 61 crystals, our DFT code and VASP agreed within 0.05 eV on a centre and 1 point on a share nine times in ten, but another choice of orbitals often changes a share by 10 to 60% of itself, and typically moves a centre by 0.1 eV, or by 0.3 for an early metal's d and 0.7 for a metal's p."}, "notes": ["Our DFT code projects the states on free atoms' orbitals, made orthogonal by Löwdin's method, and our own script averages over energy, so counts and shares are approximate.", "A shell's centre is the mean energy of the middle 80% of its filled states, over all its element's atoms, and its marks are the means around their 10% and 90% points. Its count includes its share of the bonds, so a formally empty shell has one too.", "Energies are from the valence-band top, and states are counted down to −17 eV. A shell may have gaps between its marks, so its centre is a mean and needn't be a level. Weight in a distant band can pull a mark far out, and the centre too.", "The shares of the highest filled and the lowest empty state are means over any states that are degenerate with them. Those within 0.3 eV can differ, since a flatter band nearby can outweigh that state.", "The rest of the states lies in shells that aren't named, such as most elements' outer s, or in no orbital, as between the atoms. At the lowest empty state it is so large that the named shells are a poor description. Most metals' empty p shells aren't projected on, so their neighbours' counts and shares take in part of that weight.", "These states are calculated without spin–orbit coupling, which would split Sn 5p.", "The remaining notes are on the crystal's structure and ground state.", "The gap in r²SCAN+rVV10 is typically 20 to 30% too narrow, by our tests."], "values": {"filled_shells": {"K 3p": {"electrons_per_atom": 6.0, "centre_eV": -11.76, "lower_mark_eV": -12.1, "upper_mark_eV": -11.3}, "Al 3p": {"electrons_per_atom": 1.6, "centre_eV": null, "lower_mark_eV": null, "upper_mark_eV": -1.1}, "Sn 5s": {"electrons_per_atom": 1.2, "centre_eV": -7.53, "lower_mark_eV": -12.6, "upper_mark_eV": -4.4}, "Sn 5p": {"electrons_per_atom": 1.9, "centre_eV": null, "lower_mark_eV": null, "upper_mark_eV": -1.1}, "S 3p": {"electrons_per_atom": 4.8, "centre_eV": -1.35, "lower_mark_eV": -4.2, "upper_mark_eV": -0.2}}, "shares_within_0.3_eV_of_the_valence_band_top_percent": {"S 3p": 96, "Sn 5p": 1, "Al 3p": 1, "the rest": 3}, "shares_within_0.3_eV_of_the_conduction_band_bottom_percent": {"S 3p": 47, "Sn 5s": 34, "Al 3p": 5, "Sn 5p": 1, "the rest": 14}, "shares_of_the_highest_filled_state_percent": {"S 3p": 98, "the rest": 2}, "shares_of_the_lowest_empty_state_percent": {"S 3p": 35, "Sn 5s": 20, "the rest": 44}}, "structure": {"cell": {"a": 6.724, "c": 8.48}, "sites": [["K", "2a", 0, 0, 0], ["Al", "2c", 0, 0.5, 0.25], ["Sn", "2b", 0, 0, 0.5], ["S", "8g", 0.1783, 0.24, 0.3448]], "relaxed_in": "r²SCAN+rVV10", "starting_structure": "a calculated one from the Alexandria database"}, "ground_state": {"method": "r²SCAN+rVV10", "program": "our DFT code", "energy_above_hull_meV_per_atom": 71, "magnetic_order": "none"}, "notes_on_the_results": {"notes": ["Part of Al 3p lies far down, among the s bands, which pull its lower mark down to −12.1 eV, and can pull its centre too, which comes out at −5.57 eV, so neither is given as a value.", "Part of Sn 5p lies far down, among the s bands, which pull its lower mark down to −11.7 eV, and can pull its centre too, which comes out at −4.71 eV, so neither is given as a value.", "The highest energy at which K 3p holds most of the states is −11.50 eV, with no empty range between that and the next filled states."]}, "run_times": {"this_property": ["Our DFT code, r²SCAN+rVV10 single point with density of states (7 atoms, 6×6×6 k-mesh, 12×12×12 k-mesh for the density of states): 17 s on 16 vCPUs (AMD EPYC)."]}}